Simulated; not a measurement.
{"formula": "CaFe2Si2B", "space_group": "P4/mmm", "property": "Bader charges", "method": {"name": "r²SCAN, with Bader's analysis of the density", "program": "our DFT code", "known_error": "In our tests on over 100 crystals, our DFT code's and VASP's mean charges of an element differed by 0.01 e in the median, and by about 0.3 e at most, in perchlorates, where our DFT code's match a calculation with all the electrons."}, "notes": ["A Bader charge is not an oxidation state: in a salt it's usually smaller, and in an alloy it also counts how the atoms share the space.", "Our own script averages the atoms' charges, and gives any maximum of the density on a bond between two like atoms of a non-metal or metalloid to those atoms.", "Electrons between the atoms, as in an electride, count as an atom's unless the density has a maximum there.", "The remaining notes are on the crystal's structure and ground state.", "r²SCAN puts the magnetic metals Cr, Fe and Co too low in energy beside many of their compounds, so one that has been made can seem unstable, most of all where that element is among its competing phases.", "r²SCAN can give a metal moments that are too large, or that the real one lacks, and can choose the wrong order."], "values": {"mean_charges_e": {"Ca": 1.36, "Fe": 0.02, "Si": -0.4, "B": -0.61}, "mean_basin_volumes_Å3": {"Ca": 12.3, "Fe": 11.9, "Si": 18.2, "B": 10.1}}, "structure": {"cell": {"a": 3.973, "c": 5.231}, "sites": [["Ca", "1a", 0, 0, 0], ["Fe", "2e", 0, 0.5, 0.5], ["Si", "2h", 0.5, 0.5, 0.2397], ["B", "1b", 0, 0, 0.5]], "relaxed_in": "r²SCAN", "starting_structure": "a calculated one from the Alexandria database"}, "ground_state": {"method": "r²SCAN", "program": "our DFT code", "energy_above_hull_meV_per_atom": 100, "magnetic_order": "antiferromagnetic"}, "run_times": {"this_property": ["Our DFT code, r²SCAN single point with Bader charges (12 atoms, 588 k-points, spin-polarised): 19 s on 16 vCPUs (AMD EPYC)."]}}